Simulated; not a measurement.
{"formula": "Cs2RbSnF6", "space_group": "R-3m", "property": "relaxed structure and formation energy", "method": {"name": "r²SCAN", "program": "dft", "known_error": "On oxides and halides in our tests, it missed measured formation enthalpies by 0.07 eV per atom and volumes by 1% on average. Its competing phases and elements may have used any of our builds. Put on one zero, their energies agreed within 0.13 meV per atom in nine of ten, but about one magnetic run in fifty ended in another state."}, "notes": ["A learned potential took the relaxation's first steps, and DFT finished it. No distortion of lower symmetry was looked for, except any that an order of spins or orbitals brings, so the crystal may be unstable against one.", "The values with spin–orbit coupling rest on a further run, with no atom moved. All the others leave it out.", "The hull is built from a list of measured and predicted phases of these elements, in the same method. Most of those were relaxed by a learned potential and then loosely by DFT, which in a few left the potential's cell as it was.", "A label such as Cs1 counts that element's sites, in the structure's order.", "The formation energy is relative to bcc Cs, bcc Rb, grey Sn and F₂ molecules.", "Our list of phases has no other structure of this formula, so none was compared.", "The gap of a halide in r²SCAN is typically 25 to 35% too narrow, by our tests."], "values": {"formation_energy_eV_per_atom": -2.828, "energy_above_hull_meV_per_atom": 69, "cohesive_energy_eV_per_atom": 3.89, "band_gap_eV": 2.58, "gap_is_direct": false, "least_direct_gap_eV": 2.66, "density_g_per_cm3": 4.12, "volume_Å3_per_atom": 23.54, "magnetic_order": "none", "formation_energy_with_spin_orbit_eV_per_atom": -2.825, "band_gap_with_spin_orbit_eV": 2.58, "least_direct_gap_with_spin_orbit_eV": 2.66, "dimensions_of_bonding": 3, "is_polar": false, "nearest_neighbours_Å": {"Sn–F": 1.97, "Rb–F": 2.67, "Cs–F": 2.87}, "neighbours": {"Cs1": "9 F (3 at 3.06 and 6 at 3.46 Å) [3 more F at 4.12 Å]", "Cs2": "9 F (3 at 2.87 and 6 at 3.65 Å) [3 more F at 4.22 Å]", "Rb": "6 F (3 at 2.67 and 3 at 2.76 Å) [RbF₆ octahedron, angles 74 to 99°]", "Sn1": "6 F at 1.97 Å [SnF₆ octahedron]", "Sn2": "6 F at 2.39 Å [SnF₆ octahedron]", "F1": "1 Sn at 1.97 Å, 1 Rb at 2.67 Å and 2 Cs at 3.65 Å", "F2": "1 Sn at 2.39 Å, 1 Rb at 2.76 Å and 4 Cs (1 at 2.87, 1 at 3.06 and 2 at 3.46 Å)"}, "shortest_distances_of_other_pairs_Å": {"Rb–Sn": 3.4, "Cs–Rb": 3.94}, "lowest_mixture_of_other_formulas": [{"formula": "Cs2SnF6", "space_group": "P-3m1", "share_of_atoms": 0.562, "formation_energy_eV_per_atom": -3.016, "structure_is_from": "the Materials Project"}, {"formula": "Cs3SnF5", "space_group": "P1", "share_of_atoms": 0.225, "formation_energy_eV_per_atom": -2.783, "structure_is_from": "our own calculations"}, {"formula": "RbF", "space_group": "Fm-3m", "share_of_atoms": 0.2, "formation_energy_eV_per_atom": -2.87, "structure_is_from": "the Materials Project"}, {"formula": "Sn", "share_of_atoms": 0.013}], "energy_above_that_mixture_meV_per_atom": 69}, "structure": {"cell": {"a": 6.829, "c": 34.97}, "sites": [["Cs", "6c", 0, 0, 0.1414], ["Cs", "6c", 0, 0, 0.2656], ["Rb", "6c", 0, 0, 0.4028], ["Sn", "3a", 0, 0, 0], ["Sn", "3b", 0, 0, 0.5], ["F", "18h", 0.1356, 0.8644, 0.0328], ["F", "18h", 0.1627, 0.8373, 0.4595]], "relaxed_in": "r²SCAN", "before_relaxation": {"source": "a calculated one from the Alexandria database", "space_group": "R-3m", "cell": {"a": 6.98, "c": 35.288}, "sites": [["Cs", "6c", 0, 0, 0.1418], ["Cs", "6c", 0, 0, 0.2639], ["Rb", "6c", 0, 0, 0.402], ["Sn", "3a", 0, 0, 0], ["Sn", "3b", 0, 0, 0.5], ["F", "18h", 0.135, 0.865, 0.033], ["F", "18h", 0.1611, 0.8389, 0.4595]]}}, "notes_on_the_results": {"notes": ["No moments survive from a start with parallel spins.", "The band gap is indirect, from a point near k = (0.33, 0.33, 0) to the zone-boundary point k = (0, 0, 1.5). The least direct gap lies at the zone-boundary point k = (0, 0, 1.5). Here k is in the reciprocal axes of the conventional cell."]}, "run_times": {"relaxation_and_ground_state": ["The learned potential PET-MAD, first guess at the structure, which DFT may not use (20 atoms): 15 s on 4 vCPUs (Intel Xeon).", "r²SCAN single point, 3 runs (20 atoms): from 15 s (16 k-points) to 42 s (108 k-points) on 4 vCPUs (Intel Xeon), summing to 91 s.", "r²SCAN relaxation (20 atoms, 25 k-points, 6 steps): 25 s on 4 vCPUs (Intel Xeon).", "r²SCAN single point with band energies (20 atoms, 25 k-points, bands at 28 k-points): 10 s on 16 vCPUs (Intel Xeon).", "r²SCAN single point with band energies, 2 runs (20 atoms, 25 k-points): 25 s (bands at 7 k-points) and 30 s (bands at 19 k-points) on 4 vCPUs (Intel Xeon).", "r²SCAN+SOC single point with band energies (20 atoms, 16 k-points, bands at 8 k-points): 23 s on 16 vCPUs (Intel Xeon).", "Together these used 21 vCPU-minutes."]}}